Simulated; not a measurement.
{"formula": "SrCeAgSe2S", "space_group": "Cmcm", "property": "orbital make-up of the electronic states", "method": {"name": "r²SCAN+rVV10, with Löwdin's projections of the states", "program": "our DFT code", "known_error": "In our tests on 61 crystals, our DFT code and VASP agreed within 0.05 eV on a centre and 1 point on a share nine times in ten, but another choice of orbitals often changes a share by 10 to 60% of itself, and typically moves a centre by 0.1 eV, or by 0.3 for an early metal's d and 0.7 for a metal's p."}, "notes": ["Our DFT code projects the states on free atoms' orbitals, made orthogonal by Löwdin's method, and our own script averages over energy, so counts and shares are approximate.", "A shell's centre is the mean energy of the middle 80% of its filled states, over all its element's atoms, and its marks are the means around their 10% and 90% points. Its count includes its share of the bonds, so a formally empty shell has one too.", "Energies are from the valence-band top, and states are counted down to −12 eV, or −17 for Ce 5d, Se 4p and S 3p. A shell may have gaps between its marks, so its centre is a mean and needn't be a level. Weight in a distant band can pull a mark far out, and the centre too.", "The shares of the highest filled and the lowest empty state are means over any states that are degenerate with them. Those within 0.3 eV can differ, since a flatter band nearby can outweigh that state.", "The rest of the states lies in shells that aren't named, such as most elements' outer s, or in no orbital, as between the atoms. Most metals' empty p shells aren't projected on, so their neighbours' counts and shares take in part of that weight.", "The empty d shell of Sr is projected on for the shares, and not for the counts.", "The d shells of Sr and Ce are wide enough to take in part of the neighbours' states, so their weight in the filled states can be too high.", "These states are calculated without spin–orbit coupling, which would split Ce 4f and Se 4p.", "The remaining notes are on the crystal's structure and ground state.", "r²SCAN leaves the 4f electron of trivalent Ce at the Fermi level, which can make an insulator a metal. A partly filled 4f shell has several states in r²SCAN, and a calculation can end in one that is up to 0.1 eV per atom above the lowest.", "r²SCAN+rVV10 can choose the wrong magnetic order, or give one to a crystal that really has none."], "caution": "The crystal's structure or ground state is in some doubt; see the notes after the results.", "structure": {"cell": {"a": 4.233, "b": 13.614, "c": 10.659}, "sites": [["Ag", "4c", 0, 0.4773, 0.25], ["Sr", "4c", 0, 0.7426, 0.25], ["Ce", "4a", 0, 0, 0], ["Se", "8f", 0, 0.353, 0.0625], ["S", "4c", 0, 0.0845, 0.25]], "relaxed_in": "r²SCAN+rVV10", "starting_structure": "a calculated one from the Open Quantum Materials Database"}, "values": {"filled_shells": {"Ag 4d": {"electrons_per_atom": 9.7, "centre_eV": -4.94, "lower_mark_eV": -5.7, "upper_mark_eV": -2.7}, "Ce 5d": {"electrons_per_atom": 1.9, "centre_eV": null, "lower_mark_eV": null, "upper_mark_eV": -2.0}, "Ce 4f": {"electrons_per_atom": 1.3, "centre_eV": -0.26, "lower_mark_eV": -2.2, "upper_mark_eV": 0.0}, "Se 4p": {"electrons_per_atom": 4.9, "centre_eV": -2.88, "lower_mark_eV": -4.8, "upper_mark_eV": -1.7}, "S 3p": {"electrons_per_atom": 4.9, "centre_eV": -3.71, "lower_mark_eV": -5.7, "upper_mark_eV": -2.0}}, "shares_within_0.3_eV_of_the_valence_band_top_percent": {"Ce 4f": 99}, "shares_within_0.3_eV_of_the_conduction_band_bottom_percent": {"Ce 4f": 85, "Ce 5d": 7, "Sr 4d": 3, "Se 4p": 1, "S 3p": 1, "the rest": 2}, "shares_of_the_highest_filled_state_percent": {"Ce 4f": 100}, "shares_of_the_lowest_empty_state_percent": {"Ce 5d": 59, "Sr 4d": 24, "Se 4p": 5, "Ag 4d": 4, "S 3p": 3, "the rest": 6}}, "ground_state": {"method": "r²SCAN+rVV10", "program": "our DFT code", "energy_above_hull_meV_per_atom": 13, "magnetic_order": "antiferromagnetic", "kind_of_order_is_decided_in_this_method": false}, "notes_on_the_results": {"notes": ["Part of Ce 5d lies far down, among the s bands, which pull its lower mark down to −11.8 eV, and can pull its centre too, which comes out at −4.19 eV, so neither is given as a value.", "The remaining notes are on the crystal's structure and ground state.", "The magnetic order is undecided, since the lowest states are too close to rank with confidence.", "The gap depends on the order: in r²SCAN+rVV10 and on the same k-points, another state, with a net moment of 1.0 μB per formula unit, has a gap that is 0.06 eV narrower.", "Beside the open 4f shell of trivalent Ce, the gap in r²SCAN+rVV10 usually opens at the 4f levels, and one of this size was typically a third of HSE06's in our tests."]}, "run_times": {"this_property": ["Our DFT code, r²SCAN+rVV10 single point with density of states, 2 runs (12 atoms, 147 k-points, 1,176-point k-mesh for the density of states, spin-polarised): 4.7 to 5.6 min each on 16 vCPUs (Intel Xeon).", "Of these, the runs added for the analysis of the shells (methods run: r²SCAN+rVV10) used 75 vCPU-minutes.", "Of these, the runs added for the analysis of the band edges (methods run: r²SCAN+rVV10) used 90 vCPU-minutes.", "A calculation may also rest on runs that weren't added for it."]}}